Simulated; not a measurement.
{"formula": "Ca2HoTaO6", "space_group": "P2_1/c", "property": "shifts of the vibrations at Γ with pressure", "method": {"name": "harmonic modes at Γ, from force constants by perturbation theory in r²SCAN, in cells with 2% less and more volume, with the shape and atoms relaxed", "program": "Our DFT code, with our own scripts for the modes and their slopes", "known_error": "In our tests on 14 insulators without moments, half of 62 measured slopes, all under 10 cm⁻¹ per GPa, were met within 0.4, and nine in ten within 1.1."}, "notes": ["A Grüneisen parameter is −d ln ν/d ln V, and a slope is that times the frequency over the bulk modulus, both at zero pressure and 0 K.", "In our tests, two codes' Grüneisen parameters differed by up to 0.15 for lines above 170 cm⁻¹, and mostly by up to 0.4 for those from 90 to 150, and none under 90 was compared. For a line near 90 cm⁻¹ that pressure softens fast, they were −5.9 and −4.4.", "Polar modes are taken at their transverse frequencies.", "The cell's angles change too, so the axes' changes needn't add up to the volume's.", "Our tests of these vibrations against measurement had no crystal with a partly filled 4f shell in the core.", "The values leave out spin–orbit coupling.", "The remaining notes are on the crystal's structure and ground state.", "Ho is calculated as trivalent, with its 4f electrons held in the core, so their moment and levels are left out. Its PAW file is pslibrary's, regenerated with an added f projector that was set by agreement with VASP.", "The gap in r²SCAN is usually too narrow, but the 4f levels that are left out, above all Pr's and Tb's, can really lie inside a wide gap, and make the real one narrower still.", "The ground state's values with spin–orbit coupling are our DFT code's without it, plus the changes that VASP finds in r²SCAN, since our DFT code can't add it with our PAW files that hold 4f electrons in the core."], "caution": "The crystal's structure or ground state is in some doubt; see the notes after the results.", "structure": {"cell": {"a": 5.575, "b": 5.8, "c": 9.77, "beta": 124.72}, "sites": [["Ca", "4e", 0.2617, 0.0538, 0.7469], ["Ho", "2a", 0, 0, 0], ["Ta", "2d", 0.5, 0, 0.5], ["O", "4e", 0.1541, 0.0468, 0.2659], ["O", "4e", 0.2649, 0.6847, 0.0544], ["O", "4e", 0.3849, 0.2145, 0.0646]], "relaxed_in": "r²SCAN", "starting_structure": "a calculated one from the Materials Project"}, "values": {"highest_mode_slope_cm-1_per_GPa": 4.7, "highest_mode_gruneisen_parameter": 0.92, "least_gruneisen_parameter_of_modes_from_50_cm-1": 0.1, "modes": [{"frequency_cm-1": 76, "symmetry": "Bu", "allowed_in": "infrared", "gruneisen_parameter": 3.1, "slope_cm-1_per_GPa": 1.5, "kinetic_energy_and_motion": "O 37%, Ho 31%, Ta 24%"}, {"frequency_cm-1": 81, "symmetry": "Au", "allowed_in": "infrared", "gruneisen_parameter": 0.2, "slope_cm-1_per_GPa": 0.1, "kinetic_energy_and_motion": "Ta 45%, Ho 28%, O 22%"}, {"frequency_cm-1": 99, "symmetry": "Au", "allowed_in": "infrared", "gruneisen_parameter": 0.1, "slope_cm-1_per_GPa": 0.1, "kinetic_energy_and_motion": "Ho 53%, Ta 26%"}, {"frequency_cm-1": 107, "symmetry": "Au", "allowed_in": "infrared", "gruneisen_parameter": 1.3, "slope_cm-1_per_GPa": 0.9, "kinetic_energy_and_motion": "Ho 50%, Ta 28%"}, {"frequency_cm-1": 115, "symmetry": "Bu", "allowed_in": "infrared", "gruneisen_parameter": 1.1, "slope_cm-1_per_GPa": 0.8, "kinetic_energy_and_motion": "Ca 33%, Ho 31%, Ta 27%"}, {"frequency_cm-1": 120, "symmetry": "Bu", "allowed_in": "infrared", "gruneisen_parameter": 2.2, "slope_cm-1_per_GPa": 1.7, "kinetic_energy_and_motion": "Ca 31%, Ta 24%, O 23%"}, {"frequency_cm-1": 136, "symmetry": "Ag", "allowed_in": "Raman", "gruneisen_parameter": 3.6, "slope_cm-1_per_GPa": 3.2, "kinetic_energy_and_motion": "O 55%, Ca 45%"}, {"frequency_cm-1": 151, "symmetry": "Ag", "allowed_in": "Raman", "gruneisen_parameter": 2.5, "slope_cm-1_per_GPa": 2.4, "kinetic_energy_and_motion": "Ca 52%, O 48%"}, {"frequency_cm-1": 157, "symmetry": "Au", "allowed_in": "infrared", "gruneisen_parameter": 1.5, "slope_cm-1_per_GPa": 1.5, "kinetic_energy_and_motion": "Ho 33%, Ta 31%, O 24%"}, {"frequency_cm-1": 159, "symmetry": "Au", "allowed_in": "infrared", "gruneisen_parameter": 1.6, "slope_cm-1_per_GPa": 1.7, "kinetic_energy_and_motion": "Ca 60%"}, {"frequency_cm-1": 161, "symmetry": "Bg", "allowed_in": "Raman", "gruneisen_parameter": 1.3, "slope_cm-1_per_GPa": 1.3, "kinetic_energy_and_motion": "O 67%, Ca 33%"}, {"frequency_cm-1": 164, "symmetry": "Bu", "allowed_in": "infrared", "gruneisen_parameter": 1.3, "slope_cm-1_per_GPa": 1.4, "kinetic_energy_and_motion": "Ho 54%, Ta 26%, O 18%"}, {"frequency_cm-1": 172, "symmetry": "Bu", "allowed_in": "infrared", "gruneisen_parameter": 1.28, "slope_cm-1_per_GPa": 1.4, "kinetic_energy_and_motion": "Ho 53%, Ca 19%, Ta 19%"}, {"frequency_cm-1": 180, "symmetry": "Au", "allowed_in": "infrared", "gruneisen_parameter": 1.11, "slope_cm-1_per_GPa": 1.3, "kinetic_energy_and_motion": "O 48%, Ho 31%"}, {"frequency_cm-1": 181, "symmetry": "Bu", "allowed_in": "infrared", "gruneisen_parameter": 2.24, "slope_cm-1_per_GPa": 2.6, "kinetic_energy_and_motion": "O 49%, Ca 41%"}, {"frequency_cm-1": 190, "symmetry": "Ag", "allowed_in": "Raman", "gruneisen_parameter": 2.14, "slope_cm-1_per_GPa": 2.6, "kinetic_energy_and_motion": "Ca 94%"}, {"frequency_cm-1": 192, "symmetry": "Au", "allowed_in": "infrared", "gruneisen_parameter": 1.07, "slope_cm-1_per_GPa": 1.3, "kinetic_energy_and_motion": "Ca 45%, O 29%, Ho 25%"}, {"frequency_cm-1": 197, "symmetry": "Bg", "allowed_in": "Raman", "gruneisen_parameter": 1.86, "slope_cm-1_per_GPa": 2.3, "kinetic_energy_and_motion": "Ca 80%, O 20%"}, {"frequency_cm-1": 206, "symmetry": "Au", "allowed_in": "infrared", "gruneisen_parameter": 1.96, "slope_cm-1_per_GPa": 2.6, "kinetic_energy_and_motion": "Ca 42%, Ta 33%, O 17%"}, {"frequency_cm-1": 217, "symmetry": "Bg", "allowed_in": "Raman", "gruneisen_parameter": 2.42, "slope_cm-1_per_GPa": 3.4, "kinetic_energy_and_motion": "Ca 56%, O 44%"}, {"frequency_cm-1": 224, "symmetry": "Bg", "allowed_in": "Raman", "gruneisen_parameter": 1.26, "slope_cm-1_per_GPa": 1.8, "kinetic_energy_and_motion": "Ca 54%, O 46%"}, {"frequency_cm-1": 235, "symmetry": "Bu", "allowed_in": "infrared", "gruneisen_parameter": 1.71, "slope_cm-1_per_GPa": 2.6, "kinetic_energy_and_motion": "Ca 44%, Ta 24%, O 18%"}, {"frequency_cm-1": 248, "symmetry": "Au", "allowed_in": "infrared", "gruneisen_parameter": 1.36, "slope_cm-1_per_GPa": 2.1, "kinetic_energy_and_motion": "O 76%"}, {"frequency_cm-1": 252, "symmetry": "Bg", "allowed_in": "Raman", "gruneisen_parameter": 2.37, "slope_cm-1_per_GPa": 3.8, "kinetic_energy_and_motion": "O 52%, Ca 48%"}, {"frequency_cm-1": 257, "symmetry": "Bu", "allowed_in": "infrared", "gruneisen_parameter": 0.63, "slope_cm-1_per_GPa": 1.0, "kinetic_energy_and_motion": "O 42%, Ta 32%, Ca 20%"}, {"frequency_cm-1": 263, "symmetry": "Ag", "allowed_in": "Raman", "gruneisen_parameter": 2.15, "slope_cm-1_per_GPa": 3.6, "kinetic_energy_and_motion": "Ca 72%, O 28%"}, {"frequency_cm-1": 267, "symmetry": "Ag", "allowed_in": "Raman", "gruneisen_parameter": 1.59, "slope_cm-1_per_GPa": 2.7, "kinetic_energy_and_motion": "O 74%, Ca 26%"}, {"frequency_cm-1": 269, "symmetry": "Au", "allowed_in": "infrared", "gruneisen_parameter": 1.92, "slope_cm-1_per_GPa": 3.3, "kinetic_energy_and_motion": "O 63%, Ta 18%"}, {"frequency_cm-1": 276, "symmetry": "Bu", "allowed_in": "infrared", "gruneisen_parameter": 1.91, "slope_cm-1_per_GPa": 3.4, "kinetic_energy_and_motion": "O 47%, Ca 32%, Ta 18%"}, {"frequency_cm-1": 292, "symmetry": "Au", "allowed_in": "infrared", "gruneisen_parameter": 1.93, "slope_cm-1_per_GPa": 3.6, "kinetic_energy_and_motion": "O 42%, Ca 33%, Ta 16%"}, {"frequency_cm-1": 317, "symmetry": "Au", "allowed_in": "infrared", "gruneisen_parameter": 2.3, "slope_cm-1_per_GPa": 4.7, "kinetic_energy_and_motion": "O 76%"}, {"frequency_cm-1": 319, "symmetry": "Bu", "allowed_in": "infrared", "gruneisen_parameter": 2.2, "slope_cm-1_per_GPa": 4.5, "kinetic_energy_and_motion": "O 79%"}, {"frequency_cm-1": 321, "symmetry": "Bg", "allowed_in": "Raman", "gruneisen_parameter": 2.02, "slope_cm-1_per_GPa": 4.2, "kinetic_energy_and_motion": "O 81%, Ca 19%"}, {"frequency_cm-1": 327, "symmetry": "Ag", "allowed_in": "Raman", "gruneisen_parameter": 1.23, "slope_cm-1_per_GPa": 2.6, "kinetic_energy_and_motion": "O 92%"}, {"frequency_cm-1": 332, "symmetry": "Bu", "allowed_in": "infrared", "gruneisen_parameter": 1.68, "slope_cm-1_per_GPa": 3.6, "kinetic_energy_and_motion": "O 67%, Ca 17%"}, {"frequency_cm-1": 355, "symmetry": "Bu", "allowed_in": "infrared", "gruneisen_parameter": 1.62, "slope_cm-1_per_GPa": 3.7, "kinetic_energy_and_motion": "O 85%"}, {"frequency_cm-1": 383, "symmetry": "Ag", "allowed_in": "Raman", "gruneisen_parameter": 1.61, "slope_cm-1_per_GPa": 4.0, "kinetic_energy_and_motion": "O 97%"}, {"frequency_cm-1": 384, "symmetry": "Au", "allowed_in": "infrared", "gruneisen_parameter": 1.15, "slope_cm-1_per_GPa": 2.8, "kinetic_energy_and_motion": "O 77%"}, {"frequency_cm-1": 402, "symmetry": "Bu", "allowed_in": "infrared", "gruneisen_parameter": 1.32, "slope_cm-1_per_GPa": 3.4, "kinetic_energy_and_motion": "O 85%"}, {"frequency_cm-1": 405, "symmetry": "Bg", "allowed_in": "Raman", "gruneisen_parameter": 1.21, "slope_cm-1_per_GPa": 3.1, "kinetic_energy_and_motion": "O 95%"}, {"frequency_cm-1": 440, "symmetry": "Bg", "allowed_in": "Raman", "gruneisen_parameter": 1.12, "slope_cm-1_per_GPa": 3.2, "kinetic_energy_and_motion": "O 98%"}, {"frequency_cm-1": 442, "symmetry": "Ag", "allowed_in": "Raman", "gruneisen_parameter": 1.03, "slope_cm-1_per_GPa": 2.9, "kinetic_energy_and_motion": "O 100%"}, {"frequency_cm-1": 448, "symmetry": "Ag", "allowed_in": "Raman", "gruneisen_parameter": 1.05, "slope_cm-1_per_GPa": 3.0, "kinetic_energy_and_motion": "O 100%"}, {"frequency_cm-1": 452, "symmetry": "Au", "allowed_in": "infrared", "gruneisen_parameter": 1.2, "slope_cm-1_per_GPa": 3.5, "kinetic_energy_and_motion": "O 91%"}, {"frequency_cm-1": 479, "symmetry": "Bg", "allowed_in": "Raman", "gruneisen_parameter": 1.12, "slope_cm-1_per_GPa": 3.4, "kinetic_energy_and_motion": "O 100%"}, {"frequency_cm-1": 496, "symmetry": "Bu", "allowed_in": "infrared", "gruneisen_parameter": 1.53, "slope_cm-1_per_GPa": 4.8, "kinetic_energy_and_motion": "O 99%; stretches Ta–O"}, {"frequency_cm-1": 507, "symmetry": "Au", "allowed_in": "infrared", "gruneisen_parameter": 1.38, "slope_cm-1_per_GPa": 4.5, "kinetic_energy_and_motion": "O 97%; stretches Ta–O"}, {"frequency_cm-1": 508, "symmetry": "Au", "allowed_in": "infrared", "gruneisen_parameter": 1.61, "slope_cm-1_per_GPa": 5.2, "kinetic_energy_and_motion": "O 95%; stretches Ta–O"}, {"frequency_cm-1": 516, "symmetry": "Bu", "allowed_in": "infrared", "gruneisen_parameter": 1.49, "slope_cm-1_per_GPa": 4.9, "kinetic_energy_and_motion": "O 98%; stretches Ta–O"}, {"frequency_cm-1": 542, "symmetry": "Au", "allowed_in": "infrared", "gruneisen_parameter": 1.36, "slope_cm-1_per_GPa": 4.7, "kinetic_energy_and_motion": "O 97%; stretches Ta–O"}, {"frequency_cm-1": 542, "symmetry": "Bu", "allowed_in": "infrared", "gruneisen_parameter": 1.34, "slope_cm-1_per_GPa": 4.6, "kinetic_energy_and_motion": "O 98%; stretches Ta–O"}, {"frequency_cm-1": 571, "symmetry": "Ag", "allowed_in": "Raman", "gruneisen_parameter": 1.58, "slope_cm-1_per_GPa": 5.8, "kinetic_energy_and_motion": "O 100%; stretches Ta–O"}, {"frequency_cm-1": 588, "symmetry": "Bg", "allowed_in": "Raman", "gruneisen_parameter": 1.47, "slope_cm-1_per_GPa": 5.5, "kinetic_energy_and_motion": "O 100%; stretches Ta–O"}, {"frequency_cm-1": 593, "symmetry": "Ag", "allowed_in": "Raman", "gruneisen_parameter": 1.47, "slope_cm-1_per_GPa": 5.6, "kinetic_energy_and_motion": "O 100%; stretches Ta–O"}, {"frequency_cm-1": 701, "symmetry": "Bg", "allowed_in": "Raman", "gruneisen_parameter": 1.11, "slope_cm-1_per_GPa": 5.0, "kinetic_energy_and_motion": "O 98%; stretches Ta–O"}, {"frequency_cm-1": 787, "symmetry": "Bg", "allowed_in": "Raman", "gruneisen_parameter": 0.92, "slope_cm-1_per_GPa": 4.6, "kinetic_energy_and_motion": "O 100%; stretches Ta–O"}, {"frequency_cm-1": 794, "symmetry": "Ag", "allowed_in": "Raman", "gruneisen_parameter": 0.92, "slope_cm-1_per_GPa": 4.7, "kinetic_energy_and_motion": "O 100%; stretches Ta–O"}], "bulk_modulus_GPa": 157, "percent_change_of_axes_for_1_percent_of_volume": {"a": 0.36, "b": 0.27, "c": 0.35}}, "ground_state": {"method": "r²SCAN", "program": "our DFT code", "energy_above_hull_meV_per_atom": 0, "magnetic_order_without_4f_moments": "none"}, "notes_on_the_results": {"notes": ["A separate calculation of its harmonic spectrum, by frozen waves, found no imaginary mode at its own wavevectors.", "The remaining notes are on the crystal's structure and ground state.", "Learned potentials relaxed some other structures of this formula and put them higher, and DFT didn't calculate them, so one may still be lower."]}, "run_times": {"this_property": ["Our DFT code, r²SCAN relaxation in a fixed cell, 7 runs (20 atoms, 150 k-points): from 14 s (1 step) to 32 s (4 steps) on 16 vCPUs (AMD EPYC), summing to 2.8 min.", "Our DFT code, r²SCAN DFPT Γ-point phonons with their ground state, 3 runs (20 atoms, 36 k-points): 3.1 to 7.8 min each on 16 vCPUs, summing to 14 min.", "Together these used 4.5 vCPU-hours."]}}